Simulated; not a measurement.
{"formula": "Pd8Al2Bi", "space_group": "Cm", "property": "Bader charges", "method": {"name": "r²SCAN, with Bader's analysis of the density", "program": "our DFT code", "known_error": "In our tests on over 100 crystals, our DFT code's and VASP's mean charges of an element differed by 0.01 e in the median, and by about 0.3 e at most, in perchlorates, where our DFT code's match a calculation with all the electrons."}, "notes": ["Sites are numbered by element in the order of the structure's list, and are given only where an element's atoms differ by 0.05 e or more.", "A Bader charge is not an oxidation state: in a salt it's usually smaller, and in an alloy it also counts how the atoms share the space.", "Our own script averages the atoms' charges, and gives any maximum of the density on a bond between two like atoms of a non-metal or metalloid to those atoms.", "Electrons between the atoms, as in an electride, count as an atom's unless the density has a maximum there.", "The values leave out spin–orbit coupling."], "values": {"mean_charges_e": {"Pd": -0.54, "Al": 1.83, "Bi": 0.63}, "charges_of_unlike_sites_e": {"Pd1": -0.29, "Pd2": -0.69, "Pd3": -0.32, "Pd4": -0.51, "Pd5": -0.82}, "mean_basin_volumes_Å3": {"Pd": 17.9, "Al": 6.9, "Bi": 18.7}}, "structure": {"cell": {"a": 7.478, "b": 12.9, "c": 4.341, "beta": 123.01}, "sites": [["Pd", "2a", 0, 0, 0], ["Pd", "2a", 0.2678, 0, 0.7339], ["Pd", "4b", 0.1333, 0.3674, 0.0666], ["Pd", "4b", 0.3006, 0.1621, 0.231], ["Pd", "4b", 0.3526, 0.296, 0.7767], ["Al", "4b", 0.0492, 0.1634, 0.4707], ["Bi", "2a", 0.5773, 0, 0.5145]], "relaxed_in": "r²SCAN", "starting_structure": "a calculated one from the Alexandria database"}, "ground_state": {"method": "r²SCAN", "program": "our DFT code", "energy_above_hull_meV_per_atom": 80, "magnetic_order": "none"}, "run_times": {"this_property": ["Our DFT code, r²SCAN single point with Bader charges (11 atoms, 540 k-points): 53 s on 16 vCPUs (Intel Xeon)."]}}